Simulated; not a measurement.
{"formula": "BaGd2PtO5", "space_group": "P4/mbm", "property": "Bader charges", "method": {"name": "r²SCAN, with Bader's analysis of the density", "program": "our DFT code", "known_error": "In our tests on over 100 crystals, our DFT code's and VASP's mean charges of an element differed by 0.01 e in the median, and by about 0.3 e at most, in perchlorates, where our DFT code's match a calculation with all the electrons."}, "notes": ["Sites are numbered by element in the order of the structure's list, and are given only where an element's atoms differ by 0.05 e or more.", "A Bader charge is not an oxidation state: in a salt it's usually smaller, and in an alloy it also counts how the atoms share the space.", "Our own script averages the atoms' charges, and gives any maximum of the density on a bond between two like atoms of a non-metal or metalloid to those atoms.", "The values leave out spin–orbit coupling.", "The remaining notes are on the crystal's structure and ground state.", "The gap in r²SCAN is typically 20 to 30% too narrow, by our tests.", "With spin–orbit coupling a gap in r²SCAN is usually too narrow, so it needn't be nearer the real one than the gap without.", "r²SCAN can choose the wrong magnetic order, or give one to a crystal that really has none."], "structure": {"cell": {"a": 6.627, "c": 5.905}, "sites": [["Ba", "2a", 0, 0, 0], ["Gd", "4h", 0.1743, 0.6743, 0.5], ["Pt", "2d", 0, 0.5, 0], ["O", "2b", 0, 0, 0.5], ["O", "8k", 0.3598, 0.8598, 0.2574]], "relaxed_in": "r²SCAN", "starting_structure": "a measured one from the Crystallography Open Database"}, "values": {"mean_charges_e": {"Ba": 1.55, "Gd": 2.11, "Pt": 0.7, "O": -1.29}, "charges_of_unlike_sites_e": {"O1": -1.42, "O2": -1.26}, "mean_basin_volumes_Å3": {"Ba": 22.4, "Gd": 13.8, "Pt": 18.2, "O": 12.3}}, "ground_state": {"method": "r²SCAN", "program": "our DFT code", "energy_above_hull_meV_per_atom": 0, "magnetic_order": "antiferromagnetic"}, "run_times": {"this_property": ["Our DFT code, r²SCAN single point with Bader charges (18 atoms, 144 k-points, spin-polarised): 35 s on 16 vCPUs (AMD EPYC)."]}}